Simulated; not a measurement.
{"fragment": "Ir(CH2CHCH2)3", "formula": "IrC9H15", "face": "IrAl(110)", "about": "Part of a network of reactions for the thermal atomic layer deposition of IrAl on itself. The slab was cut from the crystal at rev-vdW-DF2's lattice (a = 3.006 Å), and is 6.5 Å thick, with its lowest 50% of atoms held and Al and Ir outermost. In rev-vdW-DF2 it had the lowest surface energy, by only 1 to 3%, of 8 endings of 5 low-index faces that aren't polar, each in its smallest cell, at chemical potentials midway between those of the film's equilibria with its two neighbouring solids. In rev-vdW-DF2's tests of this slab with Cl, CO and an adatom, a finer k-mesh than the energies' moved an energy of adsorption by up to 0.04 eV (2.2%), a wider cell (where the site was the same) by 0.02 eV (1.0%), and more held layers by 0.08 eV (4.1%), where the percentages are of those energies' mean size.", "method": "Plane-wave PAW DFT. rev-vdW-DF2 made the structures and vibrations, from starts that learned potentials proposed, and r²SCAN+rVV10, optB88-vdW and RPBE are single points on those structures. optB88-vdW is close kin to rev-vdW-DF2, so their agreement shows little, and RPBE has no dispersion, so it binds large fragments too weakly. A star marks what is adsorbed. Each fragment is alone in its cell on a clean face, where a film that grows is crowded and rough. Energies are electronic, with no zero-point energy unless they say so. The slab is Al56Ir56, with its lowest 56 atoms held, in a cell of 1.79 nm² by 27.5 Å, with a dipole correction. Its k-mesh is 2×2 shifted for structures and 2×2 shifted for energies, which are extrapolated from a Gaussian smearing of 0.2 eV. Each energy had a search for lower electronic states. rev-vdW-DF2's also tested for a magnet, and the other methods have spin only where it found one. Free molecules and solids were relaxed in rev-vdW-DF2 too, in cells and meshes of their own, and each method has one cutoff for them and the slab. Atoms count as bonded within 1.22 times the sum of their covalent radii plus 0.1 Å, and hollows of different stacking aren't told apart. Wavenumbers are with the slab held still, so by the reduced mass the stretch of a bond to one of its atoms is too low, by up to about half where that atom is much the lighter.", "search": "The learned potential PET-MAD relaxed 112 starts, which were made by bringing the free molecule down onto the face, so a form that lies behind a barrier isn't among them. It then tried 96 changes to the lowest. Another learned potential relaxed 144 more starts. DFT relaxed 4 of the proposed structures. Its metal stayed off the slab. ", "known_errors": ["Against 9 binding energies of H, O and small molecules on Ru, Rh and Ir, derived from measurements, the mean absolute error was 0.33 eV (29% of the mean size) in rev-vdW-DF2, 0.49 (43%) in r²SCAN+rVV10, 0.33 (29%) in optB88-vdW and 0.29 (25%) in RPBE. In rev-vdW-DF2, all of them were too strong. RPBE's error is mostly that of NH₃ and two alkanes, which it binds too weakly or not at all. In rev-vdW-DF2, 7 differences between them of over 0.2 eV (0.61 on average) were 25% off, and 100% had the right sign. So rev-vdW-DF2 missed our pass mark (0.2 eV and 25%, with differences under 50% off and 85% right in sign). Trends between faces are barely tested. No measured case had a halogen, a precursor or a large ligand, or was on Mo or a compound.", "In all 26 whole reactions that were checked against tabulated enthalpies (of metal halides, carbonyls and RuO₄), all four methods put the way from the gaseous precursor to the film too far uphill, by a mean 1.6 to 1.9 eV a molecule (47% to 57% of the mean size). Their spread doesn't show this error, and how it's shared among the steps is unknown.", "A random 75 early fragments were searched again, about three times as hard and from another seed. In rev-vdW-DF2 that found a state over 0.1 eV lower (3% of a mean formation energy) in 6 of them, by at most 0.8 eV. The larger ones among them had had about 50 to 65 starts on PET-MAD, where later ones have 112."], "adsorption_energy_eV": {"reaction": "Ir(CH2CHCH2)3(g) → Ir(CH2CHCH2)3*", "rev-vdW-DF2": -0.73, "r²SCAN+rVV10": -0.98, "optB88-vdW": -0.77, "RPBE": 0.46, "range": "1.44 eV, 196% of their mean size (0.25 eV without RPBE)", "signs": "differ, but only by RPBE's"}, "formation_energy_eV": {"reaction": "Ir(solid) + 9 CH4(g) → Ir(CH2CHCH2)3* + 10.5 H2(g)", "rev-vdW-DF2": 10.03, "r²SCAN+rVV10": 10.85, "optB88-vdW": 9.92, "RPBE": 12.22, "range": "2.30 eV, 21% of their mean size (0.93 eV without RPBE)", "signs": "agree"}, "desorption": {"about": "Whole, by detailed balance with an ideal gas, assuming that every collision sticks with no barrier, on 15 sites a nm². It may react sooner. The adsorbate's atoms vibrate harmonically on a rigid slab, with imaginary modes and those under 50 cm⁻¹ raised to that, which understates the entropy of what is loosely bound.", "°C": [200, 300, 400], "rev-vdW-DF2_zero_point_change_on_adsorbing_eV": -0.0, "free_energy_of_adsorption_at_10_Pa_eV": {"rev-vdW-DF2": [0.67, 0.96, 1.25], "r²SCAN+rVV10": [0.43, 0.72, 1.01], "optB88-vdW": [0.64, 0.93, 1.22]}, "log10_rate_constant_per_s": {"rev-vdW-DF2": [10.8, 12.1, 12.9], "r²SCAN+rVV10": [8.3, 10.0, 11.1], "optB88-vdW": [10.5, 11.8, 12.7], "range": [2.5, 2.1, 1.8]}, "unbound_at_this_structure_or_too_weakly_bound_for_a_rate_in": ["RPBE"]}, "in_rev-vdW-DF2": {"bonded": "C to 1 Ir", "bonds_to_the_slab_Å": {"C7–Ir(s)": [2.16]}, "own_bonds_Å": {"Ir1–C2": 2.25, "Ir1–C5": 2.16, "C2–C5": 1.41, "Ir1–C7": 2.44, "C5–C7": 1.48, "Ir1–H8": 1.97, "C7–H8": 1.2, "Ir1–C10": 2.14, "Ir1–C13": 2.14, "C10–C13": 1.44, "Ir1–C15": 2.23, "C13–C15": 1.41, "Ir1–C18": 2.23, "Ir1–C21": 2.18, "C18–C21": 1.42, "Ir1–C23": 2.19, "C21–C23": 1.42}, "bader_charge_e": 0.3, "bader_charges_e": {"Ir1": 0.62, "C2": -0.1, "C5": -0.08, "C7": -0.18, "C10": -0.09, "C13": -0.07, "C15": -0.1, "C18": -0.12, "C21": -0.05, "C23": -0.12}, "work_function_eV": {"clean": 5.18, "with_it": 3.77}, "d_band_centre_of_the_bonded_atoms_when_clean_eV": -1.7, "largest_move_of_a_slab_atom_Å": 0.15, "wavenumbers_cm-1": "25 31 44 53 81 107 139 166 185 195 215 267 308 319 351 363 379 393 420 426 478 551 582 610 672 784 796 804 807 820 904 909 912 924 939 942 945 961 973 984 984 987 1008 1014 1102 1172 1180 1191 1205 1209 1218 1286 1371 1379 1384 1450 1457 1465 1471 1481 2109 2970 2976 3000 3011 3020 3032 3038 3055 3065 3090 3098 3103 3117 3122", "poses_and_their_eV_above_it_on_the_structures_mesh": [["C to 1 Ir", 0.0], ["C to 1 Ir (×2)", 0.08], ["C to 1 Ir (×2)", 0.23], ["C to 1 Ir (×2)", 0.29]], "structure_Å": "Ir1 0.00 0.00 4.03; C2 -1.14 -1.92 4.31; H3 -0.41 -2.71 4.48; H4 -1.97 -1.89 5.02; C5 -1.31 -1.38 3.02; H6 -2.27 -0.92 2.74; C7 -0.20 -1.42 2.05; H8 0.38 -0.37 2.13; H9 0.53 -2.19 2.35; C10 -0.76 1.01 5.76; H11 -0.14 1.88 5.98; H12 -1.02 0.40 6.63; C13 -1.71 1.10 4.68; H14 -2.64 0.52 4.70; C15 -1.29 1.74 3.49; H16 -0.65 2.62 3.52; H17 -1.92 1.66 2.60; C18 1.92 -1.08 4.39; H19 1.94 -1.90 5.11; H20 2.31 -1.31 3.40; C21 2.00 0.25 4.87; H22 2.01 0.45 5.94; C23 1.76 1.31 3.95; H24 1.68 2.33 4.32; H25 2.14 1.23 2.92; Ir(s) -0.42 -1.21 -0.08"}, "run_times": ["a search for a fragment's poses with the learned potential PET-MAD (137 atoms): 1,326 s on 16 vCPUs (AMD EPYC).", "relaxations with a learned potential, and not DFT (137 atoms): 32 s on one shared H100.", "rev-vdW-DF2 relaxation of a slab, 5 runs (112 to 137 atoms): 81 to 2,962 s each on 16 vCPUs (AMD EPYC, Intel Xeon).", "rev-vdW-DF2 single point on a slab, with a search for lower electronic states, 4 runs (112 to 137 atoms): 55 to 1,146 s each on 16 vCPUs (AMD EPYC, Intel Xeon).", "r²SCAN+rVV10 single point on a slab, with a search for lower electronic states, 2 runs (112 to 137 atoms): 202 to 675 s each on 16 vCPUs (AMD EPYC, Intel Xeon).", "optB88-vdW single point on a slab, with a search for lower electronic states, 2 runs (112 to 137 atoms): 53 to 88 s each on 16 vCPUs (AMD EPYC).", "RPBE single point on a slab, with a search for lower electronic states, 2 runs (112 to 137 atoms): 38 to 48 s each on 16 vCPUs (AMD EPYC).", "rev-vdW-DF2 force constants of an adsorbate by finite differences in the DFT code, 5 runs (137 atoms): 845 to 1,267 s each on 16 vCPUs (AMD EPYC, Intel Xeon)."]}